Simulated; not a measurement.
{"formula": "Cs2Pa3IrO12", "space_group": "C2/m", "property": "orbital make-up of the electronic states", "method": {"name": "r²SCAN, with Löwdin's projections of the states", "program": "our DFT code", "known_error": "In our tests on 61 crystals, our DFT code and VASP agreed within 0.05 eV on a centre and 1 point on a share nine times in ten, but another choice of orbitals often changes a share by 10 to 60% of itself, and typically moves a centre by 0.1 eV, or by 0.3 for an early metal's d and 0.7 for a metal's p."}, "notes": ["Our DFT code projects the states on free atoms' orbitals, made orthogonal by Löwdin's method, and our own script averages over energy, so counts and shares are approximate.", "A shell's centre is the mean energy of the middle 80% of its filled states, over all its element's atoms, and its marks are the means around their 10% and 90% points. Its count includes its share of the bonds, so a formally empty shell has one too.", "What a shell has below the lowest energy that is counted, as in the 2s bands of N, O and F, is left out, so its count can be short.", "Energies are from the valence-band top, and states are counted down to −12 eV, or −17 for Cs 5p. A shell may have gaps between its marks, so its centre is a mean and needn't be a level. Weight in a distant band can pull a mark far out, and the centre too.", "In reality the 5f states of Pa are much changed by spin–orbit coupling and by correlation, which are left out, so their figures are only a rough guide.", "The shares of the highest filled and the lowest empty state are means over any states that are degenerate with them. Those within 0.3 eV can differ, since a flatter band nearby can outweigh that state.", "The rest of the states lies in shells that aren't named, such as most elements' outer s, or in no orbital, as between the atoms. Most metals' empty p shells aren't projected on, so their neighbours' counts and shares take in part of that weight.", "The empty d shell of Cs isn't projected on, so the other atoms' shares take in part of that weight.", "The d shell of Pa is wide enough to take in part of the neighbours' states, so its weight in the filled states can be too high.", "These states are calculated without spin–orbit coupling, which would split Cs 5p and Ir 5d, and could mix or swap the make-up of the band edges.", "The remaining notes are on the crystal's structure and ground state.", "Few compounds of Pa have been made, so a missing competing phase is likelier than usual.", "With spin–orbit coupling a gap in r²SCAN is usually too narrow, so it needn't be nearer the real one than the gap without.", "The magnetic orders were compared without spin–orbit coupling, which is strong on Ir, and can change which is lowest.", "r²SCAN can choose the wrong magnetic order, or give one to a crystal that really has none."], "caution": "The crystal's structure or ground state is in some doubt; see the notes after the results.", "values": {"filled_shells": {"Cs 5p": {"electrons_per_atom": 6.0, "centre_eV": -7.19, "lower_mark_eV": -7.3, "upper_mark_eV": -7.0}, "Pa 6d": {"electrons_per_atom": 1.6, "centre_eV": -3.07, "lower_mark_eV": -5.3, "upper_mark_eV": -1.8}, "Pa 5f": {"electrons_per_atom": 1.5, "centre_eV": -1.88, "lower_mark_eV": -3.3, "upper_mark_eV": -0.6}, "Ir 5d": {"electrons_per_atom": 5.7, "centre_eV": -5.69, "lower_mark_eV": -6.8, "upper_mark_eV": -1.3}, "O 2p": {"electrons_per_atom": 4.6, "centre_eV": -2.27, "lower_mark_eV": -4.9, "upper_mark_eV": -0.7}}, "shares_within_0.3_eV_of_the_valence_band_top_percent": {"O 2p": 59, "Ir 5d": 31, "Pa 5f": 5, "Pa 6d": 2, "the rest": 3}, "shares_within_0.3_eV_of_the_conduction_band_bottom_percent": {"O 2p": 56, "Ir 5d": 35, "Pa 5f": 5, "Pa 6d": 2, "the rest": 2}, "shares_of_the_highest_filled_state_percent": {"O 2p": 59, "Ir 5d": 31, "Pa 5f": 5, "Pa 6d": 1, "the rest": 4}, "shares_of_the_lowest_empty_state_percent": {"O 2p": 51, "Ir 5d": 36, "Pa 5f": 7, "Pa 6d": 3, "the rest": 3}}, "structure": {"cell": {"a": 13.43, "b": 8.06, "c": 7.832, "beta": 124.3}, "sites": [["Cs", "4i", 0.3503, 0, 0.0668], ["Pa", "2a", 0, 0, 0], ["Pa", "4f", 0.25, 0.25, 0.5], ["Ir", "2c", 0, 0, 0.5], ["O", "4i", 0.0521, 0, 0.7849], ["O", "4i", 0.3171, 0, 0.573], ["O", "8j", 0.1139, 0.1639, 0.565], ["O", "8j", 0.1338, 0.1902, 0.1826]], "relaxed_in": "r²SCAN", "starting_structure": "a calculated one from the Alexandria database"}, "ground_state": {"method": "r²SCAN", "program": "our DFT code", "energy_above_hull_meV_per_atom": 51, "magnetic_order": "antiferromagnetic"}, "notes_on_the_results": {"notes": ["The highest energy at which Cs 5p holds most of the states is −7.05 eV, with no empty range between that and the next filled states.", "The remaining notes are on the crystal's structure and ground state.", "The crystal's relaxation began in space group R-3m with 18 atoms in the primitive cell, and didn't keep that symmetry.", "Against the structure on which the magnetic orders were first compared, the lowest one's relaxation strains the crystal by up to 1.1% and shifts atoms by up to 0.38 Å.", "Without a U, the gap in r²SCAN of a compound with moments on an open d shell can be several times too narrow."]}, "run_times": {"this_property": ["Our DFT code, r²SCAN single point with density of states (72 atoms, 75 k-points, 192-point k-mesh for the density of states, spin-polarised): 34 min on 16 vCPUs (Intel Xeon)."]}}